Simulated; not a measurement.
{"formula": "YZrTaN3", "space_group": "P2_1/m", "property": "optical response and colour of a metal", "method": {"name": "r²SCAN", "program": "dft", "known_error": "In our tests on 21 metals, its reflectance near 633 nm missed the measured one by 4 percentage points in the median, but by 19 to 28 in copper, TiN and AuAl₂, and in an earlier test by 38 in VN."}, "notes": ["The spectrum is that of independent particles, without local fields or spin–orbit coupling. The free electrons' damping isn't calculated, but taken as 0.1 eV. The transitions between bands are smeared by 0.1 eV, and their lifetimes, which would smooth peaks and dips, are left out.", "A reflectance is a flat surface's at normal incidence, and the colour is that of its mirror reflection in daylight. They and ε are means over polarisations. The film is free-standing and has that mean ε, and the sunlight is AM1.5G. The sphere is far smaller than the wavelength, and a value for a range is a mean over photon energy. The dip is the lowest clear local minimum from 390 to 750 nm, and its place is only rough.", "The lowest plasmon is taken as the first energy at which ε₁ rises through zero with an ε₂ under 2, or under 5 if that zero is sharp. The strongest peak of energy loss can lie far higher. Over 8 eV ε₁ often grazes zero, so the plasmon can be many eV wide, and another zero could have counted. Its energy hasn't been tested against measurement."], "structure": {"cell": {"a": 5.625, "b": 3.234, "c": 8.376, "beta": 103.08}, "sites": [["Y", "2e", 0.1497, 0.25, 0.1894], ["Zr", "2e", 0.7325, 0.25, 0.4505], ["Ta", "2e", 0.3748, 0.25, 0.8648], ["N", "2e", 0.0589, 0.25, 0.6642], ["N", "2e", 0.5416, 0.25, 0.6577], ["N", "2e", 0.7575, 0.25, 0.008]], "relaxed_in": "r²SCAN", "starting_structure": "a calculated one from the Alexandria database"}, "values": {"unscreened_plasma_energy_of_free_electrons_eV": 2.82, "least_unscreened_plasma_energy_over_polarisations_eV": 2.24, "polarisation_of_plasmon_and_onset": "in the direction in which the crystal conducts best", "lowest_plasmon_eV": 14.36, "interband_onset_eV": null, "reflectance_percent": {"450 nm": 30, "550 nm": 32, "633 nm": 35, "650 nm": 37}, "permittivity_at_633_nm": {"ε1": 3.0, "ε2": 8.3}, "dip_in_reflectance": {"wavelength_nm": 470, "reflectance_percent": 29}, "interband_ε2": {"0.5 eV": 28, "0.75 eV": 24, "1 eV": 14, "1.25 eV": 11, "1.5 eV": 13, "2 eV": 7.8, "3 eV": 7.3, "5 eV": 7.4}, "colour_CIELAB": {"L*": 63, "a*": 1, "b*": 3, "C*": 3}, "sunlight_absorbed_by_an_opaque_piece_percent": 60, "daylight_through_a_10_nm_film_percent": 47, "width_of_hyperbolic_range_eV": 0.0, "absorption_of_a_small_sphere_in_water_um2_per_um3": {"400 to 700 nm": 15, "700 to 1350 nm": 8.3}, "mean_interband_ε2_from_800_to_2500_nm": 18}, "ground_state": {"method": "r²SCAN", "program": "dft", "energy_above_hull_meV_per_atom": 49, "magnetic_order": "none"}, "notes_on_the_results": {"notes": ["The free electrons' plasma energy is 2.82 eV (3.5 along b, 2.6 at 36° from a and 2.2 at 49° from c). The plasmon is given for light polarised in the direction in which the crystal conducts best. That polarisation's ε₁ first rises through zero at 1.15 eV, but with an ε₂ of 12 that is too damped to count as a plasmon. The lowest zero that is sharp, or has little loss, is the plasmon at 14.36 eV.", "Up to 8 eV, the mean ε₂ of the transitions between bands has local peaks of 14 at 1.6 eV and 9.2 at 4.3 eV. For light polarised in the direction in which the crystal conducts best, the ε₂ of the transitions between bands is already over 1 at 0.3 eV, the lowest energy that is looked at, so no onset is given. A clear window, in which it stays under 1 just above the plasmon, is looked for only where the plasmon lies under 5 eV.", "At 633 nm, by axis, ε is −0.15 + 9.5i nearly perpendicular to the bc plane, 2.8 + 6.8i along b and 6.4 + 8.6i at 5° from c. Depending on the polarisation, the reflectance runs from 30 to 42%, a contrast of 12 points.", "Between 0.5 and 5 eV, a small sphere of it in water absorbs with its most prominent peak at 1.09 eV, where its cross-section for each volume is 8.8 μm² per μm³ and ε is 0.25 + 9.2i for the polarisation that absorbs most. By 5 eV that cross-section has risen further, to 38. The sphere's plasmon needs ε₁ near −3.5 and a small ε₂.", "From 0.39 eV to 1.14 eV, ε₁ is negative for one polarisation and positive for another, and that is the widest of several such stretches. But to count as hyperbolic it has to be larger in size than ε₂ in both, and no such range is 0.05 eV wide. Within that stretch it comes nearest at 1.05 eV, where ε is −2.7 + 11i nearly perpendicular to the bc plane and 3.4 + 13i at 4° from c."]}, "run_times": {"this_property": ["r²SCAN single point with independent-particle optics (12 atoms, 392 k-points, 196-point k-mesh for the optics, 130 bands, k·p interpolation between the k-points): 30 s on 16 vCPUs (AMD EPYC)."]}}